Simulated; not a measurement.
{"formula": "MgPSeS2", "space_group": "C2/m", "property": "Seebeck coefficient against doping and temperature", "of": {"carriers": "holes"}, "method": {"name": "Boltzmann equation at a constant relaxation time, on r²SCAN's bands with spin–orbit coupling and without rVV10", "program": "The DFT code and BoltzTraP2 26.3.1", "known_error": "In our only tests with gaps over 1 eV in r²SCAN, on three oxides and TiCoSb, whose gaps reach 2.2 eV, it fell short of all 14 measured coefficients, typically by a third."}, "notes": ["BoltzTraP2 interpolated the bands from 289 k-points that symmetry leaves distinct, and misses further points near the edges by about 1 meV.", "Each mass is that of one parabolic band with as many holes and the same conductivity or Seebeck coefficient.", "The values without an axis are for grains of all orientations side by side. In so low a symmetry the axes are the conductivity's principal ones, which are found anew at each doping and temperature.", "While one sign of carrier conducts, the coefficient depends on how the relaxation time changes with energy, and not on its length. The second set of values has scattering in proportion to the density of states, which in doped crystals missed measurements by more, nearly always falling short, and sometimes had the wrong sign.", "The highest power factor is sought among the dopings of 10¹⁷ to 10²¹ per cm³ that give the coefficient the carriers' own sign, and leave the Fermi level within 0.5 eV of the gap.", "Doping only moves the Fermi level in the static crystal's bands, which is crude at 10²¹ per cm³. Phonon drag and polarons are left out, and whether the crystal can be so doped or so heated isn't calculated.", "The remaining notes are on the crystal's structure and ground state.", "The gap in r²SCAN+rVV10 is typically 20 to 30% too narrow, by our tests."], "values": {"net_doping_per_cm3": [1e+18, 1e+19, 1e+20, 1e+21], "seebeck_coefficient_microvolt_per_K": {"300 K": [601, 404, 217, 70], "600 K": [695, 497, 301, 121], "900 K": [744, 546, 348, 160]}, "seebeck_coefficient_with_scattering_by_density_of_states_microvolt_per_K": {"300 K": [524, 328, 146, 40], "600 K": [630, 432, 239, 79], "900 K": [687, 489, 293, 112]}, "seebeck_coefficient_by_axis_microvolt_per_K": {"best conducting": {"300 K": [609, 412, 226, 79], "600 K": [705, 507, 311, 128], "900 K": [749, 550, 353, 161]}, "second": {"300 K": [594, 397, 208, 53], "600 K": [677, 479, 282, 99], "900 K": [724, 526, 328, 141]}, "third": {"300 K": [574, 377, 192, 74], "600 K": [701, 504, 312, 164], "900 K": [796, 598, 403, 233]}}, "conductivity_over_relaxation_time_1e18_per_ohm_m_s": {"300 K": [0.025, 0.25, 2.4, 18], "600 K": [0.02, 0.2, 1.9, 16], "900 K": [0.016, 0.16, 1.6, 14]}, "conductivity_over_relaxation_time_by_axis_1e18_per_ohm_m_s": {"best conducting": {"300 K": [0.041, 0.41, 4.0, 34], "600 K": [0.035, 0.35, 3.4, 30], "900 K": [0.029, 0.29, 2.9, 26]}, "second": {"300 K": [0.029, 0.29, 2.8, 18], "600 K": [0.021, 0.21, 2.0, 15], "900 K": [0.015, 0.15, 1.5, 12]}, "third": {"300 K": [0.0048, 0.047, 0.42, 2.6], "600 K": [0.0033, 0.033, 0.32, 2.7], "900 K": [0.0031, 0.031, 0.3, 2.9]}}, "fermi_level_below_the_valence_band_top_eV": {"300 K": [-0.11, -0.05, 0.01, 0.13], "600 K": [-0.29, -0.17, -0.05, 0.11], "900 K": [-0.5, -0.32, -0.14, 0.07]}, "conductivity_mass_in_electron_masses": {"300 K": [1.1, 1.1, 1.2, 1.5], "600 K": [1.4, 1.4, 1.5, 1.8], "900 K": [1.8, 1.8, 1.8, 2.1]}, "seebeck_mass_in_electron_masses": {"300 K": [2.3, 2.3, 2.4, 2.4], "600 K": [2.4, 2.4, 2.4, 2.3], "900 K": [2.3, 2.3, 2.3, 2.2]}, "highest_power_factor_over_relaxation_time_1e10_W_per_m_K2_s": {"300 K": 13, "600 K": 26, "900 K": 35}, "doping_at_that_power_factor_per_cm3": {"300 K": 3e+20, "600 K": 5e+20, "900 K": 8e+20}, "seebeck_coefficient_at_that_power_factor_microvolt_per_K": {"300 K": 143, "600 K": 169, "900 K": 178}, "gap_of_these_bands_eV": 2.81}, "structure": {"cell": {"a": 6.222, "b": 10.607, "c": 6.987, "beta": 106.26}, "sites": [["Mg", "4g", 0, 0.1696, 0], ["P", "4i", 0.4397, 0, 0.836], ["Se", "4i", 0.2545, 0, 0.2606], ["S", "8j", 0.2409, 0.3385, 0.239]], "relaxed_in": "r²SCAN+rVV10", "starting_structure": "a calculated one from the Open Quantum Materials Database"}, "ground_state": {"method": "r²SCAN+rVV10", "program": "dft", "energy_above_hull_meV_per_atom": 5, "magnetic_order": "none"}, "notes_on_the_results": {"notes": ["The bands have a gap of 2.81 eV, against a gap of 2.83 eV without spin–orbit coupling.", "Within 0.3 eV of their top, the valence bands have maxima at a point near k = (0.61, 0, −0.62) (2 valleys) and at a point near k = (0.46, 0.79, −0.38) (4 valleys, 0.25 eV lower). Here k is in the reciprocal axes of the conventional cell. Valleys with a barrier of under 15 meV between them count as one."]}, "run_times": {"this_property": ["r²SCAN single point, 2 runs (10 atoms): 9 s (45 k-points) and 19 s (180 k-points) on 4 vCPUs (AMD EPYC).", "r²SCAN single point with band energies (10 atoms, 45 k-points, bands at 99 k-points): 7 s on 16 vCPUs (AMD EPYC).", "r²SCAN single point with band energies, 2 runs (10 atoms, 45 k-points): 10 s (bands at 11 k-points) and 13 s (bands at 33 k-points) on 4 vCPUs (AMD EPYC).", "r²SCAN+SOC single point with band energies, 3 runs (10 atoms, 45 k-points): from 12 s (bands at 55 k-points) to 27 s (bands at 147 k-points) on 16 vCPUs (AMD EPYC), summing to 63 s.", "BoltzTraP2, band interpolation and Boltzmann transport (10 atoms, 9 bands, 289 irreducible k-points): 7 s on 4 vCPUs (AMD EPYC).", "BoltzTraP2, band interpolation and search for valleys (10 atoms, 9 bands, 289 irreducible k-points): 4 s on 4 vCPUs (AMD EPYC).", "Together these used 23 vCPU-minutes."]}}